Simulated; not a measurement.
{"formula": "Y2PBrCl", "space_group": "P3m1", "property": "relaxed structure and formation energy", "method": {"name": "r²SCAN+rVV10", "program": "dft", "known_error": "On layered crystals in our tests, it missed measured formation enthalpies by 0.08 eV per atom and volumes by 1.9% on average. Its competing phases and elements may have used any of our builds. Put on one zero, their energies agreed within 0.13 meV per atom in nine of ten, but about one magnetic run in fifty ended in another state."}, "notes": ["A learned potential took the relaxation's first steps, and DFT finished it. No distortion of lower symmetry was looked for, except any that an order of spins or orbitals brings, so the crystal may be unstable against one.", "The hull is built from a list of measured and predicted phases of these elements, in the same method. Most of those were relaxed by a learned potential and then loosely by DFT, which in a few left the potential's cell as it was.", "In our tests the cohesive energies of 22 transition metals missed by 0.4 eV per atom on average, and a compound carries its elements' errors in proportion.", "The states at the Fermi level are averaged over about 0.1 eV.", "A label such as Y1 counts that element's sites, in the structure's order.", "Our list of phases has no other structure of this formula, so none was compared."], "structure": {"cell": {"a": 3.958, "c": 9.531}, "sites": [["Y", "1a", 0, 0, 0], ["Y", "1b", "1/3", "2/3", 0.3212], ["P", "1c", "2/3", "1/3", 0.1606], ["Br", "1a", 0, 0, 0.512], ["Cl", "1b", "1/3", "2/3", 0.8306]], "relaxed_in": "r²SCAN+rVV10", "before_relaxation": {"source": "a calculated one from the Open Quantum Materials Database", "space_group": "P3m1", "cell": {"a": 3.976, "c": 10.122}, "sites": [["Y", "1a", 0, 0, 0], ["Y", "1b", "1/3", "2/3", 0.3025], ["P", "1c", "2/3", "1/3", 0.1511], ["Br", "1a", 0, 0, 0.4842], ["Cl", "1b", "1/3", "2/3", 0.8382]]}}, "values": {"formation_energy_eV_per_atom": -2.167, "energy_above_hull_meV_per_atom": 2, "cohesive_energy_eV_per_atom": 5.17, "band_gap_eV": 0.0, "states_at_fermi_level_per_eV_per_atom": 0.25, "unenhanced_sommerfeld_coefficient_mJ_per_K2_per_mol_of_atoms": 0.58, "density_g_per_cm3": 4.16, "volume_Å3_per_atom": 25.87, "magnetic_order": "none", "dimensions_of_bonding": 2, "is_polar": true, "nearest_neighbours_Å": {"Y–P": 2.75, "Y–Cl": 2.8, "Y–Br": 2.92}, "neighbours": {"Y1": "3 P at 2.75 Å and 3 Cl at 2.80 Å [YP₃Cl₃ octahedron]", "Y2": "3 P at 2.75 Å and 3 Br at 2.92 Å [YP₃Br₃ octahedron, angles 85 to 92°]", "P": "6 Y at 2.75 Å", "Br": "3 Y at 2.92 Å", "Cl": "3 Y at 2.80 Å"}, "shortest_distances_of_other_pairs_Å": {"Y–Y": 3.82}, "lowest_mixture_of_other_formulas": [{"formula": "Y2PBr2", "space_group": "R-3m", "share_of_atoms": 0.5, "formation_energy_eV_per_atom": -2.035, "structure_is_from": "our own calculations"}, {"formula": "Y2PCl2", "space_group": "P-3m1", "share_of_atoms": 0.5, "formation_energy_eV_per_atom": -2.301, "structure_is_from": "Alexandria"}], "energy_above_that_mixture_meV_per_atom": 2}, "notes_on_the_results": {"notes": ["Through its 3 P and 3 Cl, Y1 shares edges with 9 Y, and corners with 3 Y (Y–P–Y 180°). Through its 3 P and 3 Br, Y2 shares edges with 9 Y, and corners with 3 Y (Y–P–Y 180°).", "The strongest bonds, judged by their lengths, form layers, and the shortest contact between those is Br–Cl at 3.80 Å.", "The formation energy is relative to hcp Y (ferromagnetic in r²SCAN+rVV10, unlike the real metal; the moments lower that metal by about 40 meV per Y atom), black P (measured enthalpies usually start from red P or else from white P, which lies higher), solid Br₂ and Cl₂ molecules.", "No lower state came from starting with parallel spins."]}, "run_times": {"relaxation_and_ground_state": ["The learned potential PET-MAD, first guess at the structure, which DFT may not use (5 atoms): 14 s on 4 vCPUs (Intel Xeon).", "r²SCAN+rVV10 single point, 4 runs (5 atoms): from 4 s (243 k-points, light settings) to 15 s (243 k-points, spin-polarised, light settings) on 4 vCPUs (Intel Xeon), summing to 41 s.", "r²SCAN+rVV10 relaxation, 2 runs (5 atoms): 12 s (882 k-points, 4 steps) and 16 s (400 k-points, 7 steps) on 16 vCPUs (Intel Xeon).", "r²SCAN+rVV10 single point with band energies (5 atoms, 400 k-points, bands at 235 k-points): 9 s on 16 vCPUs (Intel Xeon).", "Together these used 14 vCPU-minutes."]}}